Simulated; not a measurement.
{"material": "ZrO2 with Ba on 3.12% of the cation sites and compensating vacancies on 1.56% of the O sites, as a (111) film at +3% biaxial strain", "series": ["Fluorite oxides with 1 Ba on cation sites and 1 anion vacancy, in a cell of 32 formula units, as a (111) film at +3% strain: the host changes", "ZrO2 with 1 X on cation sites and 1 anion vacancy, in a cell of 32 formula units, as a (111) film at +3% strain: the element X changes", "ZrO2 with 1 Ba on cation sites and 1 anion vacancy, in a cell of 32 formula units, as a (111) film: the strain changes"], "method": "Plane-wave PAW DFT in our DFT code, with static nuclei, in a neutral periodic cell of 32 formula units, Zr31BaO63. Structures were searched with the learned potential PET-MAD, which also proposed the steps, and relaxed on r²SCAN+rVV10's forces at the k-point (¼, ¼, ¼). Values in r²SCAN, PBEsol and LDA are each relaxed again in that functional, on its own lattice, and HSE06's are single points on the r²SCAN+rVV10 structures. Energies, gaps and charges are taken on four k-points that include Γ, after a search for lower electronic states, which also tries spin in the main method, and in the others if the gap is narrow. A gap is between the last filled and the first empty level there, a defect's included. The smooth cutoff is centred at 570 eV, or 510 eV in HSE06. The film is a bulk cell with no surfaces, whose plane is held at this strain from the same composition's stress-free polar phase (positive is tensile). It can stretch and shear out of that plane. The polar phase's long axis is a, its polar and spacer layers alternate along b, and its polar axis is c. Space groups are those of the pure oxides. The starting state was tested for a plateau by relaxing its atoms further, towards 0.001 eV/Å, and then its cell if they moved, and any fall of over 0.5 meV per formula unit was kept. The reversed states and any minimum on a route weren't tested so. The cations are in one fixed quasi-random arrangement. Coordinations are Hoppe's effective ones, with their weighted bond lengths. The dopants' and vacancies' sites aren't searched again in the reversed state, so it can differ in energy. Uniform reversal is a climbing elastic band on which the rows of anions along c are held in step, as is the ions' net shift along a and b. The atoms are otherwise free. A barrier is its top over the starting state. That top wasn't tested for a second unstable direction, so a lower way may lie beside it. The polarisation is half the charge that a reversal moves along c, by Berry phases. Those phases, and the images' and the reversed state's energies, are at (¼, ¼, ¼). The steepest slope is the field along c at which the band's own path would run downhill throughout. Nothing is relaxed in a field, so it only estimates the intrinsic coercive field. Real films switch by nuclei and moving walls, at lower fields. The free path holds no atoms, and its barrier depends on the cell's size. It was searched with PET-MAD, on which its way between the saddles rests. The other methods have only the saddle that is highest in the main one.", "known_errors": ["The checks against measurements give mean differences, for r²SCAN+rVV10 unless another method is named. Our marks were set beforehand. A value's is in brackets, and changes between compositions or stresses have to be within 50% of their size, with 80% going the right way.", "The polarisation by the tetragonal route, against spontaneous ones inferred from Y-doped HfO2 films: 12% off on 3 values (mark 20%). This met our marks.", "That polarisation, against √3 times the remanent one of (111) HfO2 films with Ce, Y or Zr: 2.1 times as large on 5 values (mark 20%); the changes are 46% off; 2 of 2 go the right way. This missed our marks. A remanent value counts only the part of a film that is polar and switches.", "The steepest slope of a uniform reversal's energy against its polarisation, on the route where it's least, against the coercive fields along c of (111) HfO2 films with Ce, Y or Zr: 7.7 times as large on 5 values (mark 50%). This missed our marks. Films switch by nuclei and moving walls.", "Barriers have no measured values. Other dopants weren't checked, nor the effects of vacancies or strain.", "VASP's r²SCAN+rVV10 differs by 4% on 22 barriers (of 74 meV per formula unit on average).", "In undoped crystals, on 24 barriers (of 106 meV per formula unit on average), the differences from the RPA are 5% for r²SCAN+rVV10, 7% for r²SCAN, 5% for PBEsol, 9% for LDA and 12% for HSE06.", "The free path is searched twice, the second time harder, and the lower sound one is kept. ", "Our DFT code warns that the Berry phases' mesh is coarse, but 2×2×4 k-points changed 15 polarisations by 0.3% at most.", "Another quasi-random arrangement of the dopants changed 48 uniform barriers by 11% on average, and 37 meV per formula unit at most."], "doubts": ["Some of these results are doubtful; see the notes after them."], "starting_state": {"r²SCAN+rVV10": {"a_b_c_A": [5.361, 5.128, 5.157], "angles_deg": [92.2, 92.2, 91.9], "volume_per_cation_site_A3": 35.37, "by_element": {"Ba": {"coordination": 7.0, "bond_A": 2.618, "bader_charge_e": 1.54}, "Zr": {"coordination": 6.3, "bond_A": 2.148, "bader_charge_e": 2.69}, "O": {"coordination": 3.2, "bond_A": 2.15, "bader_charge_e": -1.35}}, "mean_anion_shifts_from_fluorite_A": {"tetragonal_along_a": 0.374, "polar_along_c": 0.242, "antipolar_along_c": 0.245}, "mean_stress_in_the_plane_GPa": 7.6}, "gap_eV": {"r²SCAN+rVV10": 4.2, "HSE06": 5.29}}, "uniform_reversal": {"by the tetragonal structure": {"motion": "The threefold oxygens go back through their fluorite sites, and the same layers end polar.", "no_band_to_a_reversed_state": "In r²SCAN+rVV10 the reversed state relaxed to a structure nearer to the tetragonal phase. It ended 0.23 Å rms from the pure tetragonal phase, with 0 atoms over 0.7 Å from its sites, and 15% of the way to the polar phase.", "r²SCAN+rVV10": {"tetragonal_minimum": "a distorted one, in which only 44% of the Hf and Zr that could have eight bonds keep them", "anions'_mean_travel_against_the_cations_A": 0.259, "effective_charge_of_an_anion_over_that_travel_e": -1.96, "images": {"charge_switched_uC_per_cm2": [0.0, 6.5, 13.2, 19.4, 30.2, 39.4, 45.4], "energy_meV_per_formula_unit": [0.0, 4.5, 11.0, 13.0, 9.5, 0.0, -5.3], "largest_force_left_eV_per_A": 0.03}}, "top": {"r²SCAN+rVV10": {"a_b_c_A": [5.31, 5.142, 5.157], "angles_deg": [92.0, 92.7, 92.4], "volume_per_cation_site_A3": 35.11, "by_element": {"Ba": {"coordination": 7.3, "bond_A": 2.62, "bader_charge_e": 1.54}, "Zr": {"coordination": 6.1, "bond_A": 2.137, "bader_charge_e": 2.69}, "O": {"coordination": 3.1, "bond_A": 2.14, "bader_charge_e": -1.35}}, "mean_anion_shifts_from_fluorite_A": {"tetragonal_along_a": 0.336, "polar_along_c": 0.126, "antipolar_along_c": 0.123}, "mean_stress_in_the_plane_GPa": 4.9}, "gap_eV": {"r²SCAN+rVV10": 4.33, "HSE06": 5.46}}}, "with the layers changing roles": {"motion": "The spacer layers turn polar as the polar ones turn into spacers. Halfway is the Pbcn structure, or the tetragonal one where the antipolar shift vanishes.", "barrier_meV_per_formula_unit": {"r²SCAN+rVV10": 24.4, "HSE06": 22.2}, "polarisation_uC_per_cm2": {"r²SCAN+rVV10": 39.6, "r²SCAN": 35.9, "PBEsol": 40.4, "LDA": 43.6}, "steepest_slope_as_a_field_there_and_back_MV_per_cm": {"r²SCAN+rVV10": [4.8, 4.1], "r²SCAN": [4.2, 3.7], "PBEsol": [4.9, 4.1], "LDA": [6.9, 4.1]}, "reversed_state's_energy_meV_per_formula_unit": {"r²SCAN+rVV10": 12.9, "r²SCAN": 12.1, "PBEsol": 11.7, "LDA": 12.3}, "antipolar_shift_near_halfway_A": {"r²SCAN+rVV10": 0.04, "r²SCAN": 0.05, "PBEsol": 0.04, "LDA": 0.02}, "r²SCAN+rVV10": {"polarisation_normal_to_the_film_uC_per_cm2": 22.2, "anions'_mean_travel_against_the_cations_A": 0.454, "effective_charge_of_an_anion_over_that_travel_e": -1.95, "images": {"charge_switched_uC_per_cm2": [0.0, 5.7, 6.0, 10.3, 15.2, 21.6, 29.2, 39.0, 47.4, 55.6, 55.6, 69.1, 79.1], "energy_meV_per_formula_unit": [0.0, 2.7, 3.2, 6.4, 10.0, 12.3, 11.4, 10.1, 17.9, 24.2, 24.1, 19.9, 12.9], "largest_force_left_eV_per_A": 0.07}}, "top": {"r²SCAN+rVV10": {"a_b_c_A": [5.318, 5.151, 5.139], "angles_deg": [92.1, 92.9, 92.2], "volume_per_cation_site_A3": 35.1, "by_element": {"Ba": {"coordination": 6.9, "bond_A": 2.566, "bader_charge_e": 1.54}, "Zr": {"coordination": 6.0, "bond_A": 2.136, "bader_charge_e": 2.69}, "O": {"coordination": 3.0, "bond_A": 2.139, "bader_charge_e": -1.35}}, "mean_anion_shifts_from_fluorite_A": {"tetragonal_along_a": 0.33, "polar_along_c": -0.074, "antipolar_along_c": 0.12}, "mean_stress_in_the_plane_GPa": 4.7}, "gap_eV": {"r²SCAN+rVV10": 4.25, "HSE06": 5.35}}}, "across the cation planes": {"motion": "The threefold oxygens go on through a plane of cations, by the Pbcm structure. That moves charge the opposite way to the other two routes.", "barrier_meV_per_formula_unit": {"r²SCAN+rVV10": 149.0, "PBEsol": 149.5, "LDA": 151.6, "HSE06": 177.8}, "polarisation_uC_per_cm2": {"r²SCAN+rVV10": 72.8, "PBEsol": 73.2, "LDA": 71.4}, "steepest_slope_as_a_field_there_and_back_MV_per_cm": {"r²SCAN+rVV10": [15.2, 13.7], "PBEsol": [15.7, 13.9], "LDA": [16.8, 15.2]}, "reversed_state's_energy_meV_per_formula_unit": {"r²SCAN+rVV10": 1.1, "PBEsol": 0.2, "LDA": 1.9}, "r²SCAN+rVV10": {"polarisation_normal_to_the_film_uC_per_cm2": 40.9, "anions'_mean_travel_against_the_cations_A": 0.803, "effective_charge_of_an_anion_over_that_travel_e": -2.03, "images": {"charge_switched_uC_per_cm2": [0.0, 9.3, 21.7, 36.4, 53.1, 71.2, 90.7, 108.6, 123.9, 136.1, 145.6], "energy_meV_per_formula_unit": [0.0, 8.9, 41.4, 89.6, 131.2, 148.4, 127.6, 80.8, 35.5, 8.1, 1.1], "largest_force_left_eV_per_A": 0.03}}, "top": {"r²SCAN+rVV10": {"a_b_c_A": [5.391, 5.067, 5.12], "angles_deg": [93.3, 92.2, 92.3], "volume_per_cation_site_A3": 34.85, "by_element": {"Ba": {"coordination": 7.4, "bond_A": 2.645, "bader_charge_e": 1.54}, "Zr": {"coordination": 5.9, "bond_A": 2.136, "bader_charge_e": 2.67}, "O": {"coordination": 3.0, "bond_A": 2.127, "bader_charge_e": -1.34}}, "mean_anion_shifts_from_fluorite_A": {"tetragonal_along_a": 0.35, "polar_along_c": 0.632, "antipolar_along_c": 0.627}, "mean_stress_in_the_plane_GPa": 9.2}, "gap_eV": {"r²SCAN+rVV10": 3.88, "HSE06": 4.91}}}}, "easiest_uniform_route": {"r²SCAN+rVV10": "with the layers changing roles", "LDA": "with the layers changing roles", "HSE06": "with the layers changing roles"}, "lowest_free_path_found": {"search": "PET-MAD relaxed 8 paths, towards 2 reversed states. The one that was kept, by its r²SCAN+rVV10 top, began as the route with the layers changing roles, taken as a moving front. It has 3 high summits in PET-MAD, of which r²SCAN+rVV10 refined 1.", "barrier_meV_per_formula_unit": {"r²SCAN+rVV10": 16.3, "r²SCAN": 14.3, "PBEsol": 14.3, "LDA": 14.8, "HSE06": 12.3}, "r²SCAN+rVV10": {"barrier_eV_per_cell": 0.52, "barrier_over_the_lowest_uniform_one": 0.67, "rows_of_oxygen_at_the_top": {"under a fifth of the way": 0, "on their way": 9, "over four fifths of the way": 7}}, "top": {"r²SCAN+rVV10": {"a_b_c_A": [5.326, 5.147, 5.134], "angles_deg": [92.2, 92.8, 92.1], "volume_per_cation_site_A3": 35.09, "by_element": {"Ba": {"coordination": 6.8, "bond_A": 2.578, "bader_charge_e": 1.54}, "Zr": {"coordination": 6.2, "bond_A": 2.136, "bader_charge_e": 2.69}, "O": {"coordination": 3.1, "bond_A": 2.14, "bader_charge_e": -1.35}}, "mean_anion_shifts_from_fluorite_A": {"tetragonal_along_a": 0.346, "polar_along_c": -0.132, "antipolar_along_c": 0.155}, "mean_stress_in_the_plane_GPa": 3.9}, "gap_eV": {"r²SCAN+rVV10": 4.2, "HSE06": 5.31}}}, "changes": {"from": "ZrO2 with Ba on 3.12% of the cation sites and compensating vacancies on 1.56% of the O sites, as a (111) film at 0% biaxial strain", "the barrier to uniform reversal with the layers changing roles, in meV per formula unit": {"r²SCAN+rVV10": -30.0, "HSE06": -27.1, "methods_agree_on_the_sign": "yes"}, "the barrier to uniform reversal across the cation planes, in meV per formula unit": {"r²SCAN+rVV10": 22.7, "PBEsol": 19.8, "HSE06": 22.6, "methods_agree_on_the_sign": "yes among these, but there is no value in r²SCAN"}, "the barrier on the lowest free path found, in meV per formula unit": {"methods_agree_on_the_sign": "yes", "note": "The two paths lead to different reversed states, by different routes, which the methods can rank differently."}, "the polarisation that reverses across the cation planes, in μC/cm²": {"r²SCAN+rVV10": 9.4, "PBEsol": 9.7, "LDA": 8.2, "methods_agree_on_the_sign": "yes among these, but there is no value in r²SCAN"}}, "r²SCAN+rVV10_structure_at_the_top_with_the_layers_changing_roles": {"cell_A": [[10.632, -0.132, -0.254], [-0.268, 10.296, -0.254], [-0.268, -0.132, 10.273]], "fractional_positions": {"Ba": "0.9879 0.9819 0.9980", "Zr": "0.0157 0.0127 0.5163; 0.9859 0.2588 0.2720; 0.9921 0.2638 0.7788; 0.0103 0.5047 0.0316; 0.0157 0.4971 0.5192; 0.9887 0.7625 0.2816; 0.0166 0.7328 0.7520; 0.2394 0.9895 0.2610; 0.2439 0.9936 0.7645; 0.2579 0.2340 0.0077; 0.2599 0.2526 0.5133; 0.2449 0.4877 0.2663; 0.2427 0.4895 0.7797; 0.2606 0.7455 0.0207; 0.2527 0.7534 0.5123; 0.5138 0.0030 0.0224; 0.5010 0.0069 0.5192; 0.4887 0.2549 0.2748; 0.4990 0.2608 0.7772; 0.5072 0.5024 0.0237; 0.5058 0.5025 0.5299; 0.4928 0.7545 0.2799; 0.5030 0.7531 0.7698; 0.7371 0.9910 0.2751; 0.7385 0.0072 0.7584; 0.7543 0.2489 0.0217; 0.7586 0.2529 0.5172; 0.7374 0.4913 0.2782; 0.7499 0.5013 0.7763; 0.7470 0.7388 0.0288; 0.7558 0.7513 0.5239", "O": "0.1713 0.1113 0.1235; 0.0871 0.1213 0.3693; 0.1792 0.1059 0.6092; 0.1115 0.1280 0.8517; 0.0900 0.3737 0.1527; 0.1479 0.3776 0.3996; 0.1002 0.3694 0.6453; 0.1484 0.3702 0.9014; 0.1748 0.6014 0.1215; 0.0887 0.6253 0.3875; 0.1586 0.6244 0.6418; 0.0958 0.6079 0.8802; 0.1136 0.8447 0.1565; 0.1455 0.8806 0.4008; 0.0965 0.8728 0.6398; 0.1625 0.8548 0.8812; 0.4180 0.1367 0.1218; 0.3407 0.1356 0.3745; 0.4205 0.1496 0.6219; 0.3561 0.1252 0.8759; 0.3438 0.3711 0.1488; 0.3963 0.3822 0.3992; 0.3506 0.3869 0.6486; 0.3971 0.3748 0.8990; 0.4153 0.6344 0.1310; 0.3361 0.6382 0.3755; 0.4110 0.6424 0.6251; 0.3510 0.6270 0.8821; 0.3551 0.8825 0.1438; 0.3930 0.8789 0.3959; 0.3506 0.8850 0.6425; 0.4171 0.8718 0.8958; 0.6666 0.1084 0.1281; 0.5853 0.1102 0.3723; 0.6617 0.1216 0.6213; 0.5990 0.1254 0.8806; 0.5920 0.3678 0.1479; 0.6440 0.3675 0.4011; 0.6012 0.3819 0.6542; 0.6506 0.3830 0.9003; 0.6602 0.6085 0.1380; 0.5869 0.6158 0.3889; 0.6612 0.6267 0.6424; 0.6001 0.6284 0.8932; 0.5962 0.8643 0.1461; 0.6452 0.8685 0.4007; 0.5962 0.8815 0.6487; 0.6851 0.8858 0.9041; 0.9013 0.1589 0.1261; 0.8380 0.1384 0.3786; 0.9163 0.1374 0.6267; 0.8434 0.1477 0.8692; 0.8411 0.3932 0.1482; 0.8923 0.3850 0.3997; 0.8489 0.3797 0.6527; 0.8970 0.3957 0.8970; 0.9153 0.6420 0.1279; 0.8331 0.6432 0.3772; 0.9085 0.6260 0.6200; 0.8518 0.6662 0.8755; 0.8420 0.8711 0.1598; 0.8926 0.8852 0.4081; 0.8522 0.8706 0.6768"}}, "notes_on_the_results": {"doubts": ["In r²SCAN+rVV10 the band with the layers changing roles turns sharply at its highest image, which thus wasn't climbing when the band ended. So that barrier is only that image's height, and may be no saddle's.", "In r²SCAN, the reversed state of the route across the cation planes relaxed to a structure nearer to the tetragonal phase. It ended 0.34 Å rms from the pure tetragonal phase, with 1 atom over 0.7 Å from its sites, and 36% of the way to the monoclinic phase."]}, "run_times": ["tighter r²SCAN+rVV10 relaxations of the phases in our DFT code, 6 runs (95 atoms): 55 to 132 s each on 8 vCPUs (AMD EPYC, Intel Xeon).", "one route's r²SCAN+rVV10 relaxations and elastic bands in our DFT code, with starts and steps from PET-MAD, 3 runs (95 atoms): 961 to 1,429 s each on 8 vCPUs (Intel Xeon).", "a search for paths with PET-MAD, and its r²SCAN+rVV10 saddles in our DFT code, 2 runs (95 atoms): 825 to 2,006 s each on 16 vCPUs (Intel Xeon).", "r²SCAN+rVV10 single points in our DFT code, with a search for lower electronic states and Bader charges (95 atoms): 1,518 s on 8 vCPUs (Intel Xeon).", "the phases, bands and saddle relaxed again in r²SCAN, in our DFT code, with steps from PET-MAD (95 atoms): 2,319 s on 8 vCPUs (Intel Xeon).", "tighter r²SCAN relaxations of the phases in our DFT code (95 atoms): 1,413 s on 8 vCPUs (Intel Xeon).", "r²SCAN single points in our DFT code, with a search for lower electronic states (95 atoms): 578 s on 8 vCPUs (AMD EPYC).", "the phases, bands and saddle relaxed again in PBEsol, in our DFT code, with steps from PET-MAD (95 atoms): 1,242 s on 8 vCPUs (Intel Xeon).", "tighter PBEsol relaxations of the phases in our DFT code (95 atoms): 681 s on 8 vCPUs (Intel Xeon).", "PBEsol single points in our DFT code, with a search for lower electronic states (95 atoms): 161 s on 8 vCPUs (Intel Xeon).", "the phases, bands and saddle relaxed again in LDA, in our DFT code, with steps from PET-MAD (95 atoms): 1,466 s on 8 vCPUs (Intel Xeon).", "tighter LDA relaxations of the phases in our DFT code (95 atoms): 280 s on 8 vCPUs (Intel Xeon).", "LDA single points in our DFT code, with a search for lower electronic states (95 atoms): 95 s on 8 vCPUs (AMD EPYC).", "HSE06 single points in our DFT code, with a search for lower electronic states (95 atoms): 2,142 s on 16 vCPUs (AMD EPYC).", "r²SCAN+rVV10 single points in our DFT code, with a search for lower electronic states and Berry phases (95 atoms): 3,944 s on 8 vCPUs (Intel Xeon).", "r²SCAN single points in our DFT code, with a search for lower electronic states and Berry phases (95 atoms): 1,836 s on 8 vCPUs (Intel Xeon).", "PBEsol single points in our DFT code, with a search for lower electronic states and Berry phases (95 atoms): 320 s on 8 vCPUs (AMD EPYC 9755).", "LDA single points in our DFT code, with a search for lower electronic states and Berry phases (95 atoms): 319 s on 8 vCPUs (Intel Xeon).", "HSE06 single points in our DFT code, with a search for lower electronic states (95 atoms): 12 s on one H100."]}